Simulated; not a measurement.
{"formula": "FePd3", "space_group": "Pm-3m", "property": "relaxed structure and ground state", "method": {"name": "r²SCAN0", "program": "dft", "in_general": "The crystal is relaxed with density functional theory in a plane-wave PAW code, using r²SCAN0, a hybrid of r²SCAN with a quarter of exact exchange, with spin. DFT starts from a learned potential's guess (PET-MAD or PET-OMat) where that lies near the starting structure, and from the starting structure too where the guess goes far. A few collinear magnetic orders are tried wherever a moment survives, and the relaxation keeps the starting symmetry unless such an order lowers it. All this is at 0 K, for perfectly ordered crystals, without zero-point energy, spin–orbit coupling, a Hubbard U or long-range dispersion forces. Here r²SCAN relaxes each crystal first and searches its magnetic orders. r²SCAN0 then relaxes it again on a coarser k-mesh, and its energy is corrected to the usual mesh by the change that r²SCAN shows between the two. In HSE06, where we tested it, that leaves an error of about 2 meV per atom in an insulator, and up to 20 in a metal. Where both functionals give a crystal no moments and a gap of over 0.15 eV, and r²SCAN shows that the coarser mesh displaces its structure, that is corrected in the same way.", "caveats": ["In a magnetic alloy or element, r²SCAN0 has several states of the d orbitals, and one of lower symmetry may lie below this one. In our tests in HSE06 one did in four of eight such metals, by 0.04 to 0.21 eV per atom. Opposed spins can themselves lower the symmetry and reach such a state, so the difference between the two orders may be off by as much."]}, "notes": ["In a magnetic alloy or element, r²SCAN0 has several states of the d orbitals, and one of lower symmetry may lie below this one. In our tests in HSE06 one did in four of eight such metals, by 0.04 to 0.21 eV per atom. Opposed spins can themselves lower the symmetry and reach such a state, so the difference between the two orders may be off by as much.", "r²SCAN0 began from r²SCAN's result, and ran on a coarser k-mesh. Its energy is corrected to the usual mesh by the change that r²SCAN shows between the two, which in a metal leaves it uncertain by 5 to 20 meV per atom."], "values": {"volume_Å3_per_atom": 14.31, "density_g_per_cm3": 10.88, "formation_energy_eV_per_atom": -0.354, "band_gap_eV": 0.0, "magnetic_order": "ferromagnetic", "net_spin_moment_μB_per_formula_unit": 4.63, "largest_atomic_spin_moment_μB": 3.94}, "structure": {"cell": {"a": 3.854}, "sites": [["Fe", "1a", 0, 0, 0], ["Pd", "3c", 0, 0.5, 0.5]], "relaxed_in": "r²SCAN0", "starting_structure": "a calculated one from the Materials Project", "before_relaxation": {"space_group": "Pm-3m", "cell": {"a": 3.865}, "sites": [["Fe", "1a", 0, 0, 0], ["Pd", "3c", 0, 0.5, 0.5]]}}, "notes_on_the_results": {"notes": ["Relaxed FePd₃: space group Pm-3m, 4 atoms in the primitive cell, 14.31 Å³ per atom, 10.88 g/cm³", "Neighbours: Fe has 12 Pd at 2.72 Å [cuboctahedron]. Pd has 4 Fe at 2.72 Å and 8 Pd at 2.72 Å [cuboctahedron]. The shortest Fe–Fe distance is 3.85 Å.", "Formation energy: −0.354 eV per atom, from ferromagnetic bcc Fe (space group Im-3m) and fcc Pd (space group Fm-3m, ferromagnetic in the lowest state that our search found in r²SCAN0, unlike the real metal).", "Magnetism: ferromagnetic, with a net moment of 4.63 μB per formula unit (μ₀M = 0.944 T). The moments within atomic spheres, whose radii are about 0.4 of each atom's shortest bond and so grow with it, are Fe 3.94, Pd 0.34 μB. r²SCAN searched the magnetic orders from seven collinear starts, and its best with opposed spins was then relaxed in r²SCAN0 too. In r²SCAN0 that lies 185 meV per Fe above parallel spins, give or take 80 on these k-meshes. In r²SCAN itself, the best order with opposed spins lies 87 meV per Fe above parallel spins.", "r²SCAN had relaxed the crystal to 14.38 Å³ per atom.", "Band gap (r²SCAN0): none, so it is a metal."]}, "run_times": {"this_calculation": ["r²SCAN single point, 15 runs: from 3 s (4 atoms, 256 k-points, spin-polarised) to 41 s (16 atoms, 256 k-points, spin-polarised, light settings) on 4 vCPUs, summing to 2.8 min.", "r²SCAN relaxation, 3 runs (spin-polarised, 5 steps): from 14 s (4 atoms, 686 k-points) to 55 s (4 atoms, 3,456 k-points) on 4 vCPUs, summing to 97 s.", "r²SCAN single point (4 atoms, 9×9×9 k-mesh, spin-polarised, light settings): 8 s on 4 vCPUs (Intel Xeon 6975P-C).", "r²SCAN0 single point, 4 runs (spin-polarised): from 73 s (4 atoms, 432 k-points) to 5.4 min (8 atoms, 216 k-points) on 16 vCPUs, summing to 12 min.", "r²SCAN0 relaxation, 2 runs (spin-polarised): 2.4 min (4 atoms, 432 k-points, 4 steps) and 7.4 min (8 atoms, 216 k-points, 5 steps) on 16 vCPUs (AMD EPYC).", "Together these used 6.2 vCPU-hours."]}}